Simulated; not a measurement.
{"formula": "Tl3Np2PuSe6", "space_group": "C2/m", "property": "electric field gradients and quadrupole couplings", "method": {"name": "r²SCAN+rVV10", "program": "dft", "known_error": "In our tests on 74 crystals, none a known magnet or with a U, 83 quadrupole couplings lay typically 10% from the measured ones, but small ones can be far off, and in four salts with nearly degenerate d orbitals Fe's Mössbauer splittings were mostly 1.6 to 3 times too large."}, "notes": ["The gradients are for atoms at rest. Vzz is the tensor's principal value of largest size. A site's number counts its element's sites in the structure's order.", "Spin–orbit coupling is left out, which can move the gradients at and beside Tl, Np and Pu. In our tests it moved some heavy elements' by next to nothing, and Bi's in Bi₂Se₃ by over half.", "We haven't compared a gradient at Tl1 and Tl2 with measurement, so the known error doesn't cover it.", "The gradients are those of the magnetic state, whose order, uneven filling of the orbitals or slight distortion can give a site a gradient or an asymmetry that the structure's symmetry forbids. Where it makes a site's atoms differ, the largest is given.", "The remaining notes are on the crystal's structure and ground state.", "A partly filled 5f shell has several states in r²SCAN, and a calculation can end in one that is up to 0.1 eV per atom above the lowest, with another gap and another ranking of the magnetic orders.", "The ground state's moments on neptunium and plutonium are the spins alone, without the orbital moments that spin–orbit coupling brings. The real moments on neptunium and plutonium, and their order, may be quite different, or they may vanish.", "r²SCAN+rVV10 can choose the wrong magnetic order, or give one to a crystal that really has none."], "values": {"sites": {"Tl1": {"Vzz_1e21_V_per_m2": -4.76, "asymmetry": 0.06}, "Tl2": {"Vzz_1e21_V_per_m2": -4.55, "asymmetry": 0.13}, "Np": {"Vzz_1e21_V_per_m2": null}, "Pu": {"Vzz_1e21_V_per_m2": null}, "Se1": {"Vzz_1e21_V_per_m2": 3.28, "asymmetry": 0.3, "Vzz_axis": "at 54° to its shortest bond (to Pu)"}, "Se2": {"Vzz_1e21_V_per_m2": 3.59, "asymmetry": 0.13, "Vzz_axis": "at 54° to its shortest bond (to Pu)"}}}, "structure": {"cell": {"a": 7.349, "b": 12.831, "c": 8.024, "beta": 108}, "sites": [["Tl", "2a", 0, 0, 0], ["Tl", "4g", 0, 0.3339, 0], ["Np", "4h", 0, 0.1667, 0.5], ["Pu", "2d", 0, 0.5, 0.5], ["Se", "4i", 0.2373, 0, 0.7097], ["Se", "8j", 0.2363, 0.3336, 0.7098]], "relaxed_in": "r²SCAN+rVV10", "starting_structure": "a calculated one from the Alexandria database"}, "ground_state": {"method": "r²SCAN+rVV10", "program": "dft", "energy_above_hull_meV_per_atom": 0, "magnetic_order": "antiferromagnetic"}, "notes_on_the_results": {"notes": ["In 10²¹ V/m², Vzz comes out as +10.1 (asymmetry 0.15) at Np and +10.4 (asymmetry 0.34) at Pu. That isn't given as a value, since the f shell may be partly filled, and this calculation can't be relied on for which of its orbitals are filled.", "By Löwdin's projections, Se1's p orbital along the axis of Vzz holds 1.49 electrons, and the two across it 1.52 each on average; Se2's p orbital along the axis of Vzz holds 1.49 electrons, and the two across it 1.53 each on average. These counts move charge from anions to cations, so they compare only between sites with like neighbours, and to about 0.03 electron. In our tests an imbalance of under 0.2 electron followed the gradient poorly.", "The remaining notes are on the crystal's structure and ground state.", "r²SCAN puts the filled 5f levels of neptunium and plutonium too high and the empty ones too low, so the real gap may be much wider than r²SCAN's. The ground state leaves out spin–orbit coupling, which may narrow or close its gap."]}, "run_times": {"this_property": ["r²SCAN+rVV10 single point with electric field gradients, with its SCF unconverged (24 atoms, 120 k-points, spin-polarised): 12 min on 16 vCPUs (Intel Xeon).", "r²SCAN+rVV10 single point with electric field gradients (24 atoms, 120 k-points, spin-polarised): 8.3 min on 32 vCPUs (AMD EPYC).", "r²SCAN+rVV10 single point, with its SCF unconverged (24 atoms, 120 k-points, spin-polarised): 13 min on 16 vCPUs (Intel Xeon).", "r²SCAN+rVV10 single point (24 atoms, 120 k-points, spin-polarised): 16 min on 32 vCPUs (AMD EPYC).", "Together these used 19 vCPU-hours."]}}